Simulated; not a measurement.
{"formula": "BiMnInO6", "space_group": "P-31c", "property": "infrared spectrum", "method": {"name": "r²SCAN+U (U = 1.7 eV on Mn), from the harmonic vibrations at Γ and the Born charges, with those charges from Berry phases, and with the electronic permittivity in HSE06", "program": "dft", "known_error": "In our tests of r²SCAN on 200 measured infrared and Raman lines of 41 crystals, half of the frequencies were within 1.6% and nine in ten within 7%, soft ones worst, but no intensity was compared with a measurement; none of those tests was on a magnet."}, "notes": ["By symmetry, the optical modes are 3A1g + 8Eg, seen in Raman spectra alone; 5A2u + 9Eu, seen in infrared spectra alone; and 4A1u + 5A2g, seen in neither.", "Only a few kinds of bond are examined in naming a mode's motion, so it may also stretch others.", "The magnetic order has less symmetry than the atoms, and the modes are averaged over its domains, so any splitting that it causes is left out.", "The lines are at their harmonic, transverse frequencies. Stability away from Γ wasn't calculated. Intensities are areas, averaged over directions and for a mole of the formula as it's written. A relative one has the largest as 100, and is null where symmetry forbids the line. Brackets give the direction of the field that is absorbed. Only the main shares of the kinetic energy are given.", "The values leave out spin–orbit coupling.", "The remaining notes are on the crystal's structure and ground state.", "In our tests on oxides, the gap in r²SCAN with a U missed measured ones by 0.5 eV on average, and was about as often too wide as too narrow.", "r²SCAN+U can choose the wrong magnetic order, or give one to a crystal that really has none."], "caution": "Some of these results are doubtful; see the notes after them.", "structure": {"cell": {"a": 5.2, "c": 9.119}, "sites": [["Bi", "2c", "1/3", "2/3", 0.25], ["Mn", "2d", "2/3", "1/3", 0.25], ["In", "2b", 0, 0, 0], ["O", "12i", 0.0286, 0.3667, 0.6323]], "relaxed_in": "r²SCAN+U (U = 1.7 eV on Mn)", "starting_structure": "a calculated one from the Alexandria database"}, "values": {"infrared_active_lines": 14, "strongest_line_cm-1": 473, "its_intensity_km_per_mol": 2782, "total_intensity_km_per_mol": 7701, "highest_polar_longitudinal_frequency_cm-1": 677, "lines": [{"frequency_cm-1": 93, "symmetry": "Eg", "relative_intensity": null, "raman_active": true, "kinetic_energy": "Bi 69%, O 18%"}, {"frequency_cm-1": 95, "symmetry": "A2g", "relative_intensity": null, "raman_active": false, "kinetic_energy": "Bi 94%"}, {"frequency_cm-1": 118, "symmetry": "A2u (∥ c)", "relative_intensity": 5, "raman_active": false, "kinetic_energy": "O 42%, Mn 30%, Bi 26%"}, {"frequency_cm-1": 139, "symmetry": "Eu (⊥ c)", "relative_intensity": 0, "raman_active": false, "kinetic_energy": "In 92%"}, {"frequency_cm-1": 150, "symmetry": "A2u (∥ c)", "relative_intensity": 5, "raman_active": false, "kinetic_energy": "In 64%, Bi 24%"}, {"frequency_cm-1": 172, "symmetry": "Eu (⊥ c)", "relative_intensity": 0, "raman_active": false, "kinetic_energy": "In 65%, Bi 28%"}, {"frequency_cm-1": 182, "symmetry": "A2g", "relative_intensity": null, "raman_active": false, "kinetic_energy": "Mn 57%, O 42%"}, {"frequency_cm-1": 187, "symmetry": "A1u", "relative_intensity": null, "raman_active": false, "kinetic_energy": "In 98%"}, {"frequency_cm-1": 201, "symmetry": "Eu (⊥ c)", "relative_intensity": 8, "raman_active": false, "kinetic_energy": "O 84%"}, {"frequency_cm-1": 249, "symmetry": "Eg", "relative_intensity": null, "raman_active": true, "kinetic_energy": "O 79%"}, {"frequency_cm-1": 284, "symmetry": "Eu (⊥ c)", "relative_intensity": 39, "raman_active": false, "kinetic_energy": "O 70%, Bi 17%"}, {"frequency_cm-1": 303, "symmetry": "Eg", "relative_intensity": null, "raman_active": true, "kinetic_energy": "O 75%, Bi 16%"}, {"frequency_cm-1": 315, "symmetry": "A2u (∥ c)", "relative_intensity": 1, "raman_active": false, "kinetic_energy": "O 60%, Mn 30%"}, {"frequency_cm-1": 333, "symmetry": "A2g", "relative_intensity": null, "raman_active": false, "kinetic_energy": "O 78%, Mn 22%"}, {"frequency_cm-1": 353, "symmetry": "A1u", "relative_intensity": null, "raman_active": false, "kinetic_energy": "O 100%"}, {"frequency_cm-1": 358, "symmetry": "Eu (⊥ c)", "relative_intensity": 2, "raman_active": false, "kinetic_energy": "O 48%, Mn 45%"}, {"frequency_cm-1": 370, "symmetry": "Eg", "relative_intensity": null, "raman_active": true, "kinetic_energy": "O 56%, Mn 42%"}, {"frequency_cm-1": 386, "symmetry": "A1g", "relative_intensity": null, "raman_active": true, "kinetic_energy": "O 100%"}, {"frequency_cm-1": 473, "symmetry": "Eu (⊥ c)", "relative_intensity": 100, "raman_active": false, "kinetic_energy": "O 85%", "motion": "stretches Mn–O"}, {"frequency_cm-1": 483, "symmetry": "A2g", "relative_intensity": null, "raman_active": false, "kinetic_energy": "O 95%"}, {"frequency_cm-1": 483, "symmetry": "Eg", "relative_intensity": null, "raman_active": true, "kinetic_energy": "O 95%", "motion": "stretches Mn–O"}, {"frequency_cm-1": 485, "symmetry": "Eu (⊥ c)", "relative_intensity": 50, "raman_active": false, "kinetic_energy": "O 88%", "motion": "stretches Mn–O"}, {"frequency_cm-1": 495, "symmetry": "Eg", "relative_intensity": null, "raman_active": true, "kinetic_energy": "O 99%", "motion": "stretches Mn–O"}, {"frequency_cm-1": 506, "symmetry": "A2u (∥ c)", "relative_intensity": 2, "raman_active": false, "kinetic_energy": "O 94%", "motion": "stretches Mn–O"}, {"frequency_cm-1": 517, "symmetry": "Eg", "relative_intensity": null, "raman_active": true, "kinetic_energy": "O 80%, Mn 20%"}, {"frequency_cm-1": 547, "symmetry": "A2u (∥ c)", "relative_intensity": 48, "raman_active": false, "kinetic_energy": "O 73%, Mn 23%", "motion": "stretches Mn–O"}, {"frequency_cm-1": 560, "symmetry": "Eu (⊥ c)", "relative_intensity": 16, "raman_active": false, "kinetic_energy": "O 96%"}, {"frequency_cm-1": 564, "symmetry": "A1g", "relative_intensity": null, "raman_active": true, "kinetic_energy": "O 100%"}, {"frequency_cm-1": 577, "symmetry": "A1u", "relative_intensity": null, "raman_active": false, "kinetic_energy": "O 100%"}, {"frequency_cm-1": 582, "symmetry": "Eg", "relative_intensity": null, "raman_active": true, "kinetic_energy": "O 97%"}, {"frequency_cm-1": 619, "symmetry": "Eu (⊥ c)", "relative_intensity": 0, "raman_active": false, "kinetic_energy": "O 97%"}, {"frequency_cm-1": 642, "symmetry": "A1u", "relative_intensity": null, "raman_active": false, "kinetic_energy": "O 98%", "motion": "stretches Mn–O"}, {"frequency_cm-1": 652, "symmetry": "A1g", "relative_intensity": null, "raman_active": true, "kinetic_energy": "O 100%", "motion": "stretches Mn–O"}, {"frequency_cm-1": 678, "symmetry": "A2g", "relative_intensity": null, "raman_active": false, "kinetic_energy": "O 80%, Mn 17%", "motion": "stretches Mn–O"}]}, "ground_state": {"method": "r²SCAN+U", "program": "dft", "energy_above_hull_meV_per_atom": 58, "magnetic_order": "antiferromagnetic"}, "notes_on_the_results": {"notes": ["Those differ slightly, which adds to the error of any difference between the runs, and can by itself fail a check.", "The field's k-mesh was a little too coarse. So HSE06's response is corrected by half of the change that PBEsol+U shows from that mesh to a converged one, since HSE06's electronic permittivity changed by about that share in our tests. Uncorrected, the mean electronic permittivity is 5.45. In our tests HSE06's electronic permittivity was 5% below the measured one in MnO, and 7 to 25% below PBEsol+U's in four oxides.", "The Born charges, as means over directions and each element's atoms, are 4.73 for Bi, 4.06 for Mn, 4.11 for In and −2.15 for O. A line's dipole needn't follow from the mean Born charges, since their principal values run from 3.03 to 5.57 for Bi, from 2.67 to 4.76 for Mn and from −3.30 to −1.04 for O."]}, "run_times": {"this_property": ["r²SCAN+U finite-difference Γ-point phonons with their ground state (36 atoms, 45 k-points, spin-polarised): 9.3 min on 16 vCPUs (AMD EPYC).", "r²SCAN+U single point with Berry-phase polarisation, 28 runs (36 atoms, 96 k-points, spin-polarised): 25 s to 2.5 min each on 16 vCPUs, summing to 37 min.", "HSE06 single point (36 atoms, 12 k-points, spin-polarised): 66 s on 16 vCPUs (Intel Xeon).", "HSE06 DFPT permittivity and Born charges with their ground state (36 atoms, 12 k-points, spin-polarised): 61 min on 32 vCPUs (Intel Xeon).", "PBEsol+U single point (36 atoms, 24 k-points, spin-polarised): 31 s on 4 vCPUs (AMD EPYC).", "PBEsol+U single point (36 atoms, 90 k-points, spin-polarised): 38 s on 16 vCPUs (Intel Xeon).", "PBEsol+U single point with band energies, 2 runs (36 atoms, 90 k-points, spin-polarised): 24 s (bands at 10 k-points) and 42 s (bands at 47 k-points) on 16 vCPUs (Intel Xeon).", "PBEsol+U DFPT permittivity and Born charges with their ground state (36 atoms, 12 k-points, spin-polarised): 2.1 min on 16 vCPUs (AMD EPYC).", "PBEsol+U DFPT permittivity and Born charges with their ground state (36 atoms, 54 k-points, further k-points of its own for the field's response, spin-polarised): 4.2 min on 16 vCPUs (Intel Xeon).", "Together these used 48 vCPU-hours."]}}